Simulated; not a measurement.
{"series": "Reduction of Mo(IV) with n × chloride, at a net charge of 0, to Mo(III), with no proton", "what_changes": "the number of ligands, n", "about": "These values are gathered from the members' own records, and the series may have further members that aren't given here. A pair of members is compared in the methods that have both. The methods disagree on it if two put it in opposite orders, each by more than any stated margin, and it's otherwise too close to tell if one is within that margin. Signs are counted likewise. A percentage is null where the mean size is within the margin. Agreement between methods doesn't show that they're right.", "quantities": [{"quantity": "standard potential against the hydrogen electrode, in V, with 12 outer waters", "methods_and_checks": ["Single points in def2-TZVPD and SMD water, with any CCSD(T) in a local approximation (DLPNO) and near its basis limit, on B3LYP-D4's structures and vibrations of the lowest forms that a learned potential proposed, at 25 °C. Any CCSD(T) has ωB97M-V's outer waters. All methods share their arrangements, which scatter by about 6 kJ/mol a solute, so small differences between members may be chance. Against 76 potentials that were measured, or follow from measured constants, ωB97M-V's values with 12 outer waters were 0.20 V off on average (34% of their mean size), with a mean error of +0.12. The other methods' average misses were: PBE0-D3(BJ) 0.19, r²SCAN-D4 0.31, CCSD(T) 0.08 (on 12). Between like-charged cases that differ only in the ion or the ligand, the 104 changes were off by 35% of their measured mean size, and 96% of the 83 of 0.2 V or more had the right sign. Within one oxidation state, the 46 changes were off by 14% of their measured mean size, and 100% of the 35 of 0.2 V or more had the right sign. The check of ωB97M-V, whose marks were 0.3 V, 50% and 85%, was passed."], "members": [{"member": "n = 1", "note": "[MoCl(OH)₃(H₂O)₂] + e⁻ ⇌ [MoCl(OH)₃(H₂O)₂]⁻. Its record lists a doubt.", "ωB97M-V": -0.41, "PBE0-D3(BJ)": -0.4, "r²SCAN-D4": -0.63}, {"member": "n = 2", "note": "[MoOCl₂(H₂O)₃] + e⁻ ⇌ [MoCl₂(OH)₂(H₂O)₂]⁻.", "ωB97M-V": -0.33, "PBE0-D3(BJ)": -0.15, "r²SCAN-D4": -0.24}, {"member": "n = 3", "note": "[MoCl₃(OH)(H₂O)₂] + e⁻ ⇌ [MoCl₃(OH)(H₂O)₂]⁻.", "ωB97M-V": 0.33, "PBE0-D3(BJ)": 0.23, "r²SCAN-D4": -0.02}, {"member": "n = 4", "note": "[MoCl₄(H₂O)₂] + e⁻ ⇌ [MoCl₄(H₂O)₂]⁻.", "ωB97M-V": 0.83, "PBE0-D3(BJ)": 0.66, "r²SCAN-D4": 0.37}], "agreement": {"margin": 0.05, "all methods": {"on_each_member's_sign": {"agree": 3, "disagree": 0, "too_close_to_tell": 1}, "on_each_pair's_order": {"agree": 6, "disagree": 0}}, "PBE0-D3(BJ) against ωB97M-V": {"on_each_member's_sign": {"agree": 4, "disagree": 0}, "on_each_pair's_order": {"agree": 6, "disagree": 0}, "mean_difference": -0.02, "mean_absolute_difference_as_percent_of_the_mean_size": 24.2, "mean_absolute_difference_in_changes_between_members_as_percent_of_their_mean_size": 26.5}, "r²SCAN-D4 against ωB97M-V": {"on_each_member's_sign": {"agree": 3, "disagree": 0, "too_close_to_tell": 1}, "on_each_pair's_order": {"agree": 6, "disagree": 0}, "mean_difference": -0.235, "mean_absolute_difference_as_percent_of_the_mean_size": 58.9, "mean_absolute_difference_in_changes_between_members_as_percent_of_their_mean_size": 40.6}}}, {"quantity": "standard potential against the hydrogen electrode, in V, with no outer waters", "methods_and_checks": ["Single points in def2-TZVPD and SMD water, with any CCSD(T) in a local approximation (DLPNO) and near its basis limit, on B3LYP-D4's structures and vibrations of the lowest forms that a learned potential proposed, at 25 °C. Each species' form was chosen by ωB97M-V, allowing for outer waters, and so needn't be its lowest without them, or in another method. Against 76 potentials that were measured, or follow from measured constants, ωB97M-V's values with no outer waters were 0.47 V off on average (83% of their mean size), with a mean error of +0.43. The other methods' average misses were: PBE0-D3(BJ) 0.36, r²SCAN-D4 0.27, LC-ωPBE-D3(BJ) 0.44, CCSD(T) 0.29 (on 12). Between like-charged cases that differ only in the ion or the ligand, the 104 changes were off by 29% of their measured mean size, and 99% of the 83 of 0.2 V or more had the right sign. Within one oxidation state, the 46 changes were off by 18% of their measured mean size, and 100% of the 35 of 0.2 V or more had the right sign. The check of ωB97M-V, whose marks were 0.3 V, 50% and 85%, was missed."], "members": [{"member": "n = 1", "note": "[MoCl(OH)₃(H₂O)₂] + e⁻ ⇌ [MoCl(OH)₃(H₂O)₂]⁻. Its record lists a doubt.", "ωB97M-V": -0.74, "PBE0-D3(BJ)": -1.02, "r²SCAN-D4": -1.22, "LC-ωPBE-D3(BJ)": -0.87}, {"member": "n = 2", "note": "[MoOCl₂(H₂O)₃] + e⁻ ⇌ [MoCl₂(OH)₂(H₂O)₂]⁻.", "ωB97M-V": -0.34, "PBE0-D3(BJ)": -0.41, "r²SCAN-D4": -0.45, "LC-ωPBE-D3(BJ)": -0.28}, {"member": "n = 3", "note": "[MoCl₃(OH)(H₂O)₂] + e⁻ ⇌ [MoCl₃(OH)(H₂O)₂]⁻.", "ωB97M-V": 0.29, "PBE0-D3(BJ)": -0.02, "r²SCAN-D4": -0.22, "LC-ωPBE-D3(BJ)": 0.18}, {"member": "n = 4", "note": "[MoCl₄(H₂O)₂] + e⁻ ⇌ [MoCl₄(H₂O)₂]⁻.", "ωB97M-V": 1.02, "PBE0-D3(BJ)": 0.64, "r²SCAN-D4": 0.44, "LC-ωPBE-D3(BJ)": 0.94}], "agreement": {"margin": 0.05, "all methods": {"on_each_member's_sign": {"agree": 3, "disagree": 1}, "on_each_pair's_order": {"agree": 6, "disagree": 0}}, "PBE0-D3(BJ) against ωB97M-V": {"on_each_member's_sign": {"agree": 3, "disagree": 0, "too_close_to_tell": 1}, "on_each_pair's_order": {"agree": 6, "disagree": 0}, "mean_difference": -0.26, "mean_absolute_difference_as_percent_of_the_mean_size": 43.5, "mean_absolute_difference_in_changes_between_members_as_percent_of_their_mean_size": 16.2}, "r²SCAN-D4 against ωB97M-V": {"on_each_member's_sign": {"agree": 3, "disagree": 1}, "on_each_pair's_order": {"agree": 6, "disagree": 0}, "mean_difference": -0.42, "mean_absolute_difference_as_percent_of_the_mean_size": 70.3, "mean_absolute_difference_in_changes_between_members_as_percent_of_their_mean_size": 24.4}, "LC-ωPBE-D3(BJ) against ωB97M-V": {"on_each_member's_sign": {"agree": 4, "disagree": 0}, "on_each_pair's_order": {"agree": 6, "disagree": 0}, "mean_difference": -0.065, "mean_absolute_difference_as_percent_of_the_mean_size": 15.9, "mean_absolute_difference_in_changes_between_members_as_percent_of_their_mean_size": 10.2}}}]}